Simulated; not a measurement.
{"formula": "Nb2FePdSn2", "space_group": "I-42d", "property": "Pockels effect", "method": {"name": "r²SCAN perturbation theory for χ⁽²⁾, the Raman tensors, the Born charges and the vibrations at Γ, in a clamped cell at 0 K and at low optical frequency", "program": "The DFT code, with our own scripts for combining those by Veithen, Gonze and Ghosez's formula", "known_error": "In our tests on three crystals whose gaps in r²SCAN are under 1.5 eV, CdSe's r was 0.9 times the measured one, GaAs's 1.4 times, and CuCl's had the wrong sign."}, "notes": ["r is in Voigt's notation, with x, y and z along a, b and c. Symmetry gives the entries that aren't listed, and all change sign in the inverted crystal.", "Each largest value is over all polarisations of the light and directions of the field. The field's sense, which isn't given, is the one that makes r positive, and its parts' signs follow that.", "A field E changes the refractive index n by −n³rE/2.", "The values leave out spin–orbit coupling.", "The remaining notes are on the crystal's structure and ground state.", "r²SCAN puts the magnetic metals Cr, Fe and Co too low in energy beside many of their compounds, so one that has been made can seem unstable, most of all where that element is among its competing phases.", "In an intermetallic compound, boride, carbide or silicide of a transition metal, the gap in r²SCAN can be too wide as well as too narrow."], "structure": {"cell": {"a": 6.101, "c": 12.091}, "sites": [["Nb", "8d", 0.2289, 0.25, 0.125], ["Fe", "4a", 0, 0, 0], ["Pd", "4b", 0, 0, 0.5], ["Sn", "8d", 0.7554, 0.25, 0.125]], "relaxed_in": "r²SCAN", "starting_structure": "a calculated one from the Open Quantum Materials Database"}, "values": {"largest_r_pm_per_V": 3.1, "largest_n3r_pm_per_V": 377, "largest_n3r_over_the_permittivity_along_the_field_pm_per_V": 9.23, "of_the_largest_r": {"light_polarised": "at θ = 63° from z and φ = 45° from x", "field": "at θ = 40° from z and φ = 45° from x", "electrons_part_pm_per_V": 1.71, "ions_part_pm_per_V": 1.4, "clamped_permittivity_along_the_field": 41.2, "vibrations_that_give_most": [{"frequency_cm-1": 96, "part_pm_per_V": 0.31, "kinetic_energy": "61% on Sn and 24% on Nb"}, {"frequency_cm-1": 266, "part_pm_per_V": 0.23, "kinetic_energy": "82% on Fe and 10% on Nb"}, {"frequency_cm-1": 239, "part_pm_per_V": 0.21, "kinetic_energy": "35% on Nb, 28% on Pd, 19% on Fe and 17% on Sn"}]}, "of_the_largest_n3r_over_the_permittivity": {"light_polarised": "at θ = 58° from z and φ = 45° from x", "field": "at θ = 50° from z and φ = 45° from x", "refractive_index": 4.954, "r_pm_per_V": 3.08, "electrons_part_pm_per_V": 1.74, "ions_part_pm_per_V": 1.34, "clamped_permittivity_along_the_field": 40.6, "vibrations_that_give_most": [{"frequency_cm-1": 266, "part_pm_per_V": 0.29, "kinetic_energy": "82% on Fe and 10% on Nb"}, {"frequency_cm-1": 96, "part_pm_per_V": 0.24, "kinetic_energy": "61% on Sn and 24% on Nb"}]}, "r_pm_per_V": {"r63": 2.99, "r41": 2.47}, "electrons_parts_pm_per_V": {"r63": 1.5, "r41": 1.52}, "ions_parts_pm_per_V": {"r63": 1.49, "r41": 0.95}, "refractive_indices_for_light_polarised": {"across c": 4.963, "along c": 4.931}}, "ground_state": {"method": "r²SCAN", "program": "dft", "energy_above_hull_meV_per_atom": 48, "magnetic_order": "none"}, "notes_on_the_results": {"notes": ["The electrons' response keeps r²SCAN's own gap, which is about 0.7 eV on its k-mesh, though a mesh can miss the band edges. The cell is clamped, as above its acoustic resonances, so the part that a piezoelectric strain adds is left out.", "The product n³r is largest for about the same light and field as r."]}, "run_times": {"this_property": ["r²SCAN DFPT Raman tensors and χ⁽²⁾ with their ground state (12 atoms, 4×4×4 k-mesh, 8×8×8 k-mesh for the density and further k-points of its own for the field's response): 11 min on 16 vCPUs (Intel Xeon).", "r²SCAN DFPT Γ-point phonons, permittivity and Born charges with their ground state (12 atoms, 5×5×5 k-mesh, 8×8×8 k-mesh for the density and further k-points of its own for the field's response): 3.0 min on 16 vCPUs (Intel Xeon).", "Together these used 3.8 vCPU-hours."]}}